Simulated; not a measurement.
{"formula": "ScFe2Ga2C", "space_group": "P4/mmm", "property": "optical response and colour of a metal", "method": {"name": "r²SCAN", "program": "dft", "known_error": "In our tests on 21 metals, its reflectance near 633 nm missed the measured one by 4 percentage points in the median, but by 19 to 28 in copper, TiN and AuAl₂, and in an earlier test by 38 in VN."}, "notes": ["The spectrum is that of independent particles, without local fields or spin–orbit coupling. The free electrons' damping isn't calculated, but taken as 0.1 eV. The transitions between bands are smeared by 0.1 eV, and their lifetimes, which would smooth peaks and dips, are left out.", "A reflectance is a flat surface's at normal incidence, and the colour is that of its mirror reflection in daylight. They and ε are means over polarisations. The film is free-standing and has that mean ε, and the sunlight is AM1.5G. The sphere is far smaller than the wavelength, and a value for a range is a mean over photon energy. The dip is the lowest clear local minimum from 390 to 750 nm, and its place is only rough.", "These are the figures of the magnetic order that is given, and can change much with that order. The plasma energy and colour can be far off if the moments are false. Its magnetic order, with its orbitals, has less symmetry than the structure, and so adds to any difference between polarisations. Domains, or warmth, would average that part out.", "The lowest plasmon is taken as the first energy at which ε₁ rises through zero with an ε₂ under 2, or under 5 if that zero is sharp. The strongest peak of energy loss can lie far higher. Over 8 eV ε₁ often grazes zero, so the plasmon can be many eV wide, and another zero could have counted. Its energy hasn't been tested against measurement.", "The remaining notes are on the crystal's structure and ground state.", "r²SCAN puts the magnetic metals Cr, Fe and Co too low in energy beside many of their compounds, so one that has been made can seem unstable, most of all where that element is among its competing phases.", "r²SCAN can give a metal moments that are too large, or that the real one lacks, and can choose the wrong order."], "caution": "The crystal's structure or ground state is in some doubt; see the notes after the results.", "structure": {"cell": {"a": 3.85, "c": 5.395}, "sites": [["Sc", "1a", 0, 0, 0], ["Fe", "2e", 0, 0.5, 0.5], ["Ga", "2h", 0.5, 0.5, 0.2169], ["C", "1b", 0, 0, 0.5]], "relaxed_in": "r²SCAN", "starting_structure": "a calculated one from the Alexandria database"}, "values": {"unscreened_plasma_energy_of_free_electrons_eV": 3.14, "polarisation_of_plasmon_and_onset": "across c", "lowest_plasmon_eV": 16.5, "interband_onset_eV": null, "reflectance_percent": {"450 nm": 45, "550 nm": 42, "633 nm": 45, "650 nm": 46}, "permittivity_at_633_nm": {"ε1": 1.6, "ε2": 13}, "dip_in_reflectance": {"wavelength_nm": 410, "reflectance_percent": 41}, "interband_ε2": {"0.5 eV": 48, "0.75 eV": 42, "1 eV": 33, "1.25 eV": 30, "1.5 eV": 21, "2 eV": 13, "3 eV": 12, "5 eV": 10}, "colour_CIELAB": {"L*": 71, "a*": 3, "b*": -2, "C*": 3}, "sunlight_absorbed_by_an_opaque_piece_percent": 47, "daylight_through_a_10_nm_film_percent": 33, "width_of_hyperbolic_range_eV": null, "absorption_of_a_small_sphere_in_water_um2_per_um3": {"400 to 700 nm": 15, "700 to 1350 nm": 6.2}, "mean_interband_ε2_from_800_to_2500_nm": 34}, "ground_state": {"method": "r²SCAN", "program": "dft", "energy_above_hull_meV_per_atom": 140, "magnetic_order": "antiferromagnetic"}, "notes_on_the_results": {"notes": ["The free electrons' plasma energy is 3.14 eV (3.2 across c and 2.9 along c). The plasmon is given for light polarised across c, where the crystal conducts best. That polarisation's ε₁ first rises through zero at 0.90 eV, but with an ε₂ of 35 that is too damped to count as a plasmon. The lowest zero that is sharp, or has little loss, is the plasmon at 16.50 eV.", "For light polarised across c, the ε₂ of the transitions between bands is already over 1 at 0.3 eV, the lowest energy that is looked at, so no onset is given. A clear window, in which it stays under 1 just above the plasmon, is looked for only where the plasmon lies under 5 eV.", "At 633 nm, depending on the polarisation, the reflectance runs from 41 to 47%, a contrast of 7 points by the unrounded values.", "The absorption of a small sphere of it in water has no strong, clear peak between 0.5 and 5 eV, but rises to 47 μm² per μm³ by 5 eV. The sphere's plasmon needs ε₁ near −3.5 and a small ε₂.", "From 4.08 eV to 5.10 eV, ε₁ is negative for one polarisation and positive for another, and that is the widest of several such stretches. But to count as hyperbolic it has to be larger in size than ε₂ in both, and no such range is 0.05 eV wide. Within that stretch it comes nearest at 4.62 eV, where ε is 0.01 + 10i across c and −0.16 + 11i along c.", "The order of its spins splits polarisations that the structure makes alike, so its contrast between polarisations and any hyperbolic range may owe something to that order, and aren't given as values.", "The remaining notes are on the crystal's structure and ground state.", "In its magnetic order, a distortion strains the crystal by up to 1.1%, which is averaged out in the structure that is given."]}, "run_times": {"this_property": ["r²SCAN single point with independent-particle optics (12 atoms, 800 k-points, 400-point k-mesh for the optics, 155 bands, k·p interpolation between the k-points, spin-polarised): 96 s on 16 vCPUs (AMD EPYC)."]}}